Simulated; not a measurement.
{"fragment": "CH3NCH2", "formula": "C2H5N", "covered_by": "O*, 12 in the cell, or 8.6 a nm²", "face": "Al₃Ta(110)", "about": "Part of a network of reactions for the thermal atomic layer deposition of Al3Ta on itself. The slab was cut from the crystal at rev-vdW-DF2's lattice (a = 3.846, c = 8.550 Å), and is 8.1 Å thick, with its lowest 57% of atoms held and Al outermost. In rev-vdW-DF2 it had the lowest surface energy of 23 endings of 9 low-index faces that aren't polar, each in its smallest cell, at chemical potentials midway between those of the film's equilibria with its two neighbouring solids. In rev-vdW-DF2's tests of this slab with Cl, CO and an adatom, a finer k-mesh than the energies' moved an energy of adsorption by up to 0.01 eV (0.7%), a wider cell (where the site was the same) by 0.01 eV (0.6%), and more held layers by 0.04 eV (2.3%), where the percentages are of those energies' mean size.", "method": "Plane-wave PAW DFT in our DFT code. rev-vdW-DF2 made the structures and vibrations, from starts that learned potentials proposed, and r²SCAN+rVV10, optB88-vdW and RPBE are single points on those structures. optB88-vdW is close kin to rev-vdW-DF2, so their agreement shows little. RPBE has no dispersion, so it binds large fragments too weakly, to the slab and to each other. A star marks what is adsorbed. Energies are electronic, with no zero-point energy unless they say so. PET-MAD ran with D3 dispersion. The slab is Al66Ta18, with its lowest 48 atoms held, in a cell of 1.40 nm² by 25 Å, with a dipole correction. Its k-mesh is 2×2 shifted for structures and 3×3 for energies, which are extrapolated from a Gaussian smearing of 0.2 eV. Each energy had a search for lower electronic states. rev-vdW-DF2's also tested for a magnet, and the other methods have spin only where it found one. In a bond or a structure the slab's atoms are marked (s) and the layer's (l), and z is from the slab's highest atom under the layer alone. Atoms count as bonded within 1.22 times the sum of their covalent radii plus 0.1 Å, and hollows of different stacking aren't told apart. Wavenumbers are with the slab held still, so by the reduced mass the stretch of a bond to one of its atoms is too low, by up to about half where that atom is much the lighter. The layer is held still too, so the stretch of a heavy atom's bond to one of its light atoms can be several times too low. The layer's copies are spectators, and whatever the equation names is added to them. Every structure has that same count, which stay whole on the slab but are arranged anew, and its energy is taken against the layer alone, as its own search arranged it, which needn't be the lowest way. What is added can squeeze the spectators into the rest of a small cell, which can cost more than on a wide face at this coverage. Only a metal atom that is added, bare or in a complex, may bond to spectators, and not if one of its ligands is their like. Any other bond to one counts as another species, and so as another step. Whether such a layer would form, or last at a process's temperature, isn't tested here.", "the_layer_alone_in_rev-vdW-DF2": {"copies_by_their_bonds": {"O to 2 Al and 1 Ta": 8, "O to 2 Al": 2, "O to 3 Al": 2}}, "known_errors": ["Against 9 binding energies of H, O and small molecules on Ru, Rh and Ir, derived from measurements, the mean absolute error was 0.33 eV (29% of the mean size) in rev-vdW-DF2, 0.49 (43%) in r²SCAN+rVV10, 0.33 (29%) in optB88-vdW and 0.29 (25%) in RPBE. In rev-vdW-DF2, all of them were too strong. RPBE's error is mostly that of NH₃ and two alkanes, which it binds too weakly or not at all. In rev-vdW-DF2, 7 differences between them of over 0.2 eV (0.61 on average) were 25% off, and 100% had the right sign. So rev-vdW-DF2 missed our pass mark (0.2 eV and 25%, with differences under 50% off and 85% right in sign). Trends between faces are barely tested. No measured case had a halogen, a precursor or a large ligand, or was on Mo or a compound.", "That check is of clean faces. Among spectators only two values were checked, water's binding among O on Ru and CO's barrier to burning among O on Rh (with 0.44 of a layer, against the measured 0.5), and the mean absolute error was 0.18 eV (20% of the mean size) in rev-vdW-DF2, 0.33 (37%) in r²SCAN+rVV10, 0.18 (21%) in optB88-vdW and 0.27 (30%) in RPBE. These are too few for a pass.", "A lower arrangement may exist. A fragment that is no step's reactant has seldom had such a start.", "Of 161 random states and tops on covered faces, a search twice as long from another seed found one lower by over 0.1 eV for 29 (18%), by 1.12 eV at most, and only a higher one for 25. It found one for 1 of the 2 that had none.", "In 14 random cases with no spin in the narrower cells, VASP's r²SCAN+rVV10 gave the saddles' heights over their two ends within 0.008 eV of this program's on average (1.0% of their mean size), and 0.04 eV at worst."], "search": "The learned potential PET-MAD relaxed 68 starts, and then 32 changes to the lowest. Some were set aside, as it bonded to a spectator (4 starts). Another learned potential relaxed the lowest again. DFT relaxed 5 of the proposed structures.", "reaction": "CH3NCH2(g) → CH3NCH2*", "its_energy_eV": {"covered": {"rev-vdW-DF2": -2.06, "r²SCAN+rVV10": -2.19, "optB88-vdW": -2.24, "RPBE": -1.09, "range": "1.15 eV, 61% of their mean size (0.18 eV without RPBE)", "signs": "agree"}, "clean": {"rev-vdW-DF2": -1.58, "r²SCAN+rVV10": -1.65, "optB88-vdW": -1.6, "RPBE": -0.66}}, "rise_from_the_clean_face_eV": {"rev-vdW-DF2": -0.48, "r²SCAN+rVV10": -0.54, "optB88-vdW": -0.64, "RPBE": -0.43, "range": "0.21 eV, 40% of their mean size (0.16 eV without RPBE)", "signs": "agree"}, "in_rev-vdW-DF2": {"bonded": "C to 1 Al; N to 2 Al", "bonded_on_the_clean_face": "C to 1 Ta; N to 2 Al", "bonds_to_the_slab_Å": {"C1–Al(s)": [2.02], "N4–Al(s)": [1.96, 1.98]}, "own_bonds_Å": {"C1–H2": 1.1, "C1–H3": 1.11, "C1–N4": 1.5, "N4–C5": 1.49, "C5–H6": 1.1, "C5–H7": 1.1, "C5–H8": 1.1}, "bader_charge_e": -1.54, "bader_charges_e": {"C1": -0.35, "H2": 0.01, "H3": 0.0, "N4": -1.52, "C5": 0.27, "H6": 0.01, "H7": 0.01, "H8": 0.04}, "work_function_eV": {"the_layer_alone": 5.1, "with_it": 4.56}, "to_the_nearest_spectators_Å": ["H8–O(l) 2.48", "H2–O(l) 2.79", "N4–O(l) 2.93"], "structure_Å": "C1 0.00 0.00 1.60; H2 0.93 0.37 2.06; H3 -0.74 -0.12 2.42; N4 0.24 -1.37 1.03; C5 0.43 -2.37 2.12; H6 -0.45 -2.38 2.78; H7 1.31 -2.10 2.73; H8 0.57 -3.38 1.70; Al(s) -0.74 1.40 0.36; Al(s) -1.05 -1.95 -0.32; Al(s) 1.51 -1.75 -0.44; O(l) 0.10 -5.41 0.35; O(l) 2.72 1.28 0.12; O(l) -2.54 -1.17 0.16"}, "doubts": ["Some of these results are doubtful; see the notes after them."], "notes_on_the_results": {"doubts": ["CH3NCH2*, with the layer, moves an atom of the slab by about 1.5 Å, so it doesn't simply lie on the face as that was cut."]}, "run_times": ["a search for a fragment's layers with the learned potential PET-MAD (117 atoms): 8,488 s on 16 vCPUs (AMD EPYC).", "anneals by molecular dynamics, and relaxations with a learned potential, and not DFT (96 atoms): 105 s on one shared H100.", "relaxations with a learned potential, and not DFT, 2 runs (96 to 104 atoms): 1 to 2 s each on one shared H100.", "rev-vdW-DF2 relaxation of a slab in our DFT code, 10 runs (96 to 104 atoms): 92 to 434 s each on 16 vCPUs (AMD EPYC, Intel Xeon).", "rev-vdW-DF2 single point on a slab in our DFT code, with a search for lower electronic states, 4 runs (96 to 104 atoms): 37 to 526 s each on 16 vCPUs (AMD EPYC, Intel Xeon).", "a search for a fragment's poses with the learned potential PET-MAD (92 atoms): 472 s on 16 vCPUs (AMD EPYC).", "a search for a fragment's poses among spectators with the learned potential PET-MAD (104 atoms): 647 s on 16 vCPUs (Intel Xeon).", "r²SCAN+rVV10 single point on a slab in our DFT code, with a search for lower electronic states, 2 runs (96 to 104 atoms): 162 to 311 s each on 16 vCPUs (AMD EPYC, Intel Xeon).", "optB88-vdW single point on a slab in our DFT code, with a search for lower electronic states, 2 runs (96 to 104 atoms): 68 to 76 s each on 16 vCPUs (AMD EPYC).", "RPBE single point on a slab in our DFT code, with a search for lower electronic states, 2 runs (96 to 104 atoms): 92 to 97 s each on 16 vCPUs (Intel Xeon).", "rev-vdW-DF2 force constants of an adsorbate by finite differences in our DFT code, 2 runs (104 atoms): 534 to 1,416 s each on 16 vCPUs (AMD EPYC, Intel Xeon)."]}